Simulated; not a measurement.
{"formula": "Ba2AgN", "space_group": "Cmcm", "property": "relaxed structure and formation energy", "method": {"name": "r²SCAN+rVV10", "program": "dft"}, "notes": ["A learned potential took the relaxation's first steps, and DFT finished it. No distortion of lower symmetry was looked for, except any that an order of spins or orbitals brings, so the crystal may be unstable against one.", "The hull is built from a list of measured and predicted phases of these elements, in the same method. Most of those were relaxed by a learned potential and then loosely by DFT, which in a few left the potential's cell as it was.", "In our tests the cohesive energies of 22 transition metals missed by 0.4 eV per atom on average, and a compound carries its elements' errors in proportion.", "The states at the Fermi level are averaged over about 0.1 eV.", "A label such as Ba1 counts that element's sites, in the structure's order.", "The formation energy is relative to bcc Ba, fcc Ag and N₂ molecules.", "Our list of phases has no other structure of this formula, so none was compared."], "caution": "Some of these results are doubtful; see the notes after them.", "structure": {"cell": {"a": 3.851, "b": 20.323, "c": 5.631}, "sites": [["Ba", "4c", 0, 0.1026, 0.25], ["Ba", "4c", 0, 0.2874, 0.25], ["Ag", "4c", 0, 0.4645, 0.25], ["N", "4c", 0, 0.6941, 0.25]], "relaxed_in": "r²SCAN+rVV10", "before_relaxation": {"source": "a calculated one from the Open Quantum Materials Database", "space_group": "Cmcm", "cell": {"a": 3.927, "b": 20.529, "c": 5.718}, "sites": [["Ba", "4c", 0, 0.1021, 0.25], ["Ba", "4c", 0, 0.2871, 0.25], ["Ag", "4c", 0, 0.4632, 0.25], ["N", "4c", 0, 0.6939, 0.25]]}}, "values": {"formation_energy_eV_per_atom": -0.477, "energy_above_hull_meV_per_atom": 46, "cohesive_energy_eV_per_atom": 3.58, "band_gap_eV": 0.0, "states_at_fermi_level_per_eV_per_atom": 0.06, "unenhanced_sommerfeld_coefficient_mJ_per_K2_per_mol_of_atoms": 0.15, "density_g_per_cm3": 5.98, "volume_Å3_per_atom": 27.54, "magnetic_order": "none", "dimensions_of_bonding": 3, "is_polar": false, "nearest_neighbours_Å": {"Ba–N": 2.68, "Ag–Ag": 3.16}, "neighbours": {"Ba1": "2 N at 2.68 Å (92° apart) and 6 Ag (2 at 3.40 and 4 at 3.67 Å)", "Ba2": "4 N (2 at 2.70 and 2 at 2.84 Å) and 1 Ag at 3.60 Å [BaN₄, with angles of 91, 95 and 165°]", "Ag": "2 Ag at 3.16 Å and 7 Ba (2 at 3.40, 1 at 3.60 and 4 at 3.67 Å)", "N": "6 Ba (2 at 2.68, 2 at 2.70 and 2 at 2.84 Å) [NBa₆ octahedron, angles 85 to 95°]"}, "shortest_distances_of_other_pairs_Å": {"Ba–Ba": 3.74}, "lowest_mixture_of_other_formulas": [{"formula": "Ba12N7", "space_group": "P2/m", "share_of_atoms": 0.559, "formation_energy_eV_per_atom": -0.672, "structure_is_from": "our own calculations"}, {"formula": "BaAg2", "space_group": "Imma", "share_of_atoms": 0.375, "formation_energy_eV_per_atom": -0.259, "structure_is_from": "the Materials Project"}, {"formula": "BaN2", "space_group": "C2/c", "share_of_atoms": 0.066, "formation_energy_eV_per_atom": -0.758, "structure_is_from": "the Materials Project"}], "energy_above_that_mixture_meV_per_atom": 46}, "notes_on_the_results": {"notes": ["Through its 2 N, Ba1 shares an edge with 1 Ba, and corners with 8 Ba (Ba–N–Ba 92 to 179°). Through its 4 N, Ba2 shares edges with 5 Ba, and corners with 10 Ba (Ba–N–Ba 91 to 179°). That count leaves out Ag.", "No moments survive from a start with parallel spins.", "It has no gap, as the valence and conduction bands overlap, by at least 0.23 eV.", "Its bands, in r²SCAN+rVV10, touch or overlap only slightly, and that functional can close a real gap."], "on_the_method": {"known_error": "On compounds with a large volume per atom in our tests, it missed measured formation enthalpies by 0.06 eV per atom and volumes by 1.7% on average. Its competing phases and elements may have used any of our builds. Put on one zero, their energies agreed within 0.13 meV per atom in nine of ten, but about one magnetic run in fifty ended in another state."}}, "run_times": {"relaxation_and_ground_state": ["The learned potential PET-MAD, first guess at the structure, which DFT may not use (8 atoms): 11 s on 4 vCPUs (AMD EPYC).", "r²SCAN+rVV10 single point, 2 runs (8 atoms): 11 s (189 k-points, light settings) and 14 s (40 k-points, spin-polarised) on 4 vCPUs (AMD EPYC).", "r²SCAN+rVV10 single point, 2 runs (8 atoms): 7 s (450 k-points) and 7 s (189 k-points, spin-polarised, light settings) on 16 vCPUs (AMD EPYC).", "r²SCAN+rVV10 relaxation (8 atoms, 160 k-points, 5 steps): 7 s on 16 vCPUs (AMD EPYC).", "r²SCAN+rVV10 single point with band energies, 2 runs (8 atoms, 200 k-points): 14 s (bands at 186 k-points) and 19 s (bands at 600 k-points) on 16 vCPUs (AMD EPYC).", "r²SCAN+rVV10 single point with band energies, 2 runs (8 atoms, 200 k-points): 14 s (bands at 27 k-points) and 14 s (bands at 15 k-points) on 4 vCPUs (AMD EPYC).", "Together these used 19 vCPU-minutes."]}}